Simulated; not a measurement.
{"formula": "CsRb2CdF5", "space_group": "Immm", "property": "effective masses", "method": {"name": "r²SCAN without spin–orbit coupling or phonons, as the bare bands' conductivity masses, averaged over each edge's carriers at 300 K", "program": "The DFT code and BoltzTraP2 26.3.1", "known_error": "In our tests against HSE06 with spin–orbit coupling, r²SCAN's mean masses were 8% off for the electrons of 12 semiconductors and 13% off for the holes of nine, which were mostly too light."}, "notes": ["A carrier's mass is the harmonic mean over directions.", "The distance to the next band is the least at one k-point, among the states within 0.1 eV of the edge.", "Values are capped at 50 mₑ. A heavier mass is only rough, and the interpolation's noise can make it far too light.", "Coordinates of k are in the reciprocal axes of the conventional cell.", "The remaining notes are on the crystal's structure and ground state.", "The gap of a halide in r²SCAN is typically 25 to 35% too narrow, by our tests."], "values": {"electron_mass_mₑ": 0.51, "electron_masses_by_direction_mₑ": {"along c": 0.49, "along a": 0.5, "along b": 0.53}, "electron_density_of_states_mass_mₑ": 0.5, "effective_density_of_conduction_states_at_300_K_per_cm3": 8.9e+18, "conduction_bottom_at": "Γ", "distance_to_the_next_conduction_band_eV": 2.0, "hole_mass_mₑ": 2.0, "hole_masses_by_direction_mₑ": {"along a": 0.68, "along b": "over 50", "along c": "over 50"}, "hole_density_of_states_mass_mₑ": 8.8, "effective_density_of_valence_states_at_300_K_per_cm3": 6.5e+20, "valence_top_at": "zone-boundary point k = (0.5, 0.5, 0.5)", "distance_to_the_next_valence_band_eV": 0.07}, "structure": {"cell": {"a": 4.397, "b": 6.518, "c": 13.11}, "sites": [["Cs", "2a", 0, 0, 0], ["Rb", "4j", 0.5, 0, 0.2866], ["Cd", "2c", 0.5, 0.5, 0], ["F", "2d", 0.5, 0, 0.5], ["F", "8l", 0, 0.2343, 0.3752]], "relaxed_in": "r²SCAN", "starting_structure": "a calculated one from the Alexandria database"}, "ground_state": {"method": "r²SCAN", "program": "dft", "energy_above_hull_meV_per_atom": 3, "magnetic_order": "none"}, "notes_on_the_results": {"notes": ["Holes, whose edge lies at the zone-boundary point k = (0.5, 0.5, 0.5): 0.68 mₑ along a, 97 along b and 680 along c, with a harmonic mean of 2.01. Their density-of-states mass, with all bands and valleys, is 8.76 mₑ. At the edge's own wavevector, the next band lies 0.23 eV lower. Among the states within 0.1 eV of the edge, that vertical distance falls to about 0.07 eV."]}, "run_times": {"this_property": ["r²SCAN single point with band energies, 2 runs (9 atoms, 48 k-points): 8 s (bands at 1 k-point) and 24 s (bands at 65 k-points) on 4 vCPUs (Intel Xeon).", "r²SCAN single point with band energies, 4 runs (9 atoms, 48 k-points): from 7 s (bands at 255 k-points) to 17 s (bands at 224 k-points) on 16 vCPUs, summing to 42 s.", "BoltzTraP2, band interpolation and Boltzmann transport (9 atoms, 3 bands, 504 irreducible k-points): 6 s on 4 vCPUs (AMD EPYC).", "Together these used 14 vCPU-minutes."]}}